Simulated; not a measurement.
{"formula": "Cs2SnI6", "space_group": "Fm-3m", "property": "a first look at the phonon spectrum and its stability", "method": {"name": "harmonic phonons in a learned potential, starting from the crystal as relaxed in r²SCAN+rVV10", "program": "the learned potential PET-OMat", "settings": {"potential": "PET-OMat"}, "run_in": "PET-OMat", "by_quantity": ["highest phonon at Γ without LO–TO splitting: PET-OMat, harmonic, on a structure that the potential relaxed and DFT didn't"], "in_general": "The potential, and not DFT, relaxes the crystal. Force constants come from moving each atom in a supercell. A potential has no electric fields or spins, so the LO–TO splitting is missing. In PET-MAD, 14 of 217 non-magnetic crystals known at room temperature have imaginary modes, and nine in ten of the stable ones' entropies lie within 8% of measured ones (CRC Handbook; Robie and Hemingway, 1995). The potential gives the forces, and no DFT is run. Our own scripts relax the crystal, and find the force constants and frequencies at the calculated wavevectors. phonopy interpolates, and the scripts sum over its modes."}, "notes": ["Dispersion: every mode's frequency in cm⁻¹ along three lines from Γ, in the reciprocal axes of the conventional cell, up to the wave that doubles the primitive cell. A point with * is interpolated."], "caution": "Some of these results are doubtful; see the notes after them.", "structure": {"cell": {"a": 11.613}, "sites": [["Cs", "8c", 0.25, 0.25, 0.25], ["Sn", "4a", 0, 0, 0], ["I", "24e", 0.2474, 0, 0]], "relaxed_in": "r²SCAN+rVV10", "starting_structure": "a measured one from the Crystallography Open Database"}, "values": {"has_no_imaginary_phonon_by_a_learned_potential": null, "lowest_optical_phonon_at_Γ_(negative_if_imaginary)_by_a_learned_potential_in_cm⁻¹": -6, "highest_phonon_at_Γ_without_the_LO_shift_by_a_learned_potential_in_cm⁻¹": 147, "lowest_phonon_among_the_waves_that_double_the_cell_(negative_if_imaginary)_by_a_learned_potential_in_cm⁻¹": -1, "most_imaginary_phonon_(negative_or_0_if_there_is_none)_by_a_learned_potential_in_cm⁻¹": null, "top_of_the_phonon_spectrum_by_a_learned_potential_in_cm⁻¹": 161, "mean_phonon_frequency_by_a_learned_potential_in_cm⁻¹": null, "ratio_of_the_lowest_phonon_gap's_upper_edge_to_its_lower_(1_if_there_is_no_gap)_by_a_learned_potential": null, "zero-point_energy_by_a_learned_potential_in_meV_per_atom": null, "vibrational_entropy_at_298_K_by_a_learned_potential_in_J/(K·mol_of_atoms)": null, "harmonic_heat_capacity_at_298_K_by_a_learned_potential_in_J/(K·mol_of_atoms)": null}, "notes_on_the_results": {"notes": ["Harmonic phonons in the learned potential PET-OMat, which learned PBE, from moving each atom in a supercell at least 17 Å across. The potential itself relaxed the crystal, to 48.59 Å³ per atom (12% more than in r²SCAN+rVV10), and every value here is for that structure, which DFT didn't relax. The potential has no electric fields, so a polar insulator's LO–TO splitting is missing, and the top of its spectrum may be too low.", "Structure as PET-OMat, and not DFT, relaxed it: {\"group\": \"Fm-3m\", \"cell\": {\"a\": 12.049}, \"sites\": [[\"Cs\", \"8c\", 0.25, 0.25, 0.25], [\"Sn\", \"4a\", 0, 0, 0], [\"I\", \"24e\", 0.2417, 0, 0]]} Neighbours: Cs has 12 I at 4.26 Å [CsI₁₂ cuboctahedron]. Sn has 6 I at 2.91 Å [SnI₆ octahedron]. I has 1 Sn at 2.91 Å and 4 Cs at 4.26 Å.", "Stability: not settled. The lowest mode is 6i cm⁻¹ at Γ. That is within the calculation's noise of zero. It has 100% of its kinetic energy on I. I moves furthest.", "At Γ the optical modes are at 6i (×3), 28 (×3), 29 (×3), 41 (×3), 64 (×3), 73 (×3), 87 (×2), 111 and 147 (×3) cm⁻¹. The whole spectrum's top is 161 cm⁻¹.", "On the zone's boundary, where a wave doubles the cell, the lowest mode at each point is 1i cm⁻¹ at X and 11 cm⁻¹ at L.", "The following don't count as values, since they need every mode to be real, which is in doubt. With every imaginary mode, which is 0.2% of all, taken as a real one of the same size, the sums over the zone give a mean frequency of 57 cm⁻¹, a zero-point energy of 10.6 meV per atom, and at 298 K an entropy of 64.7 and a heat capacity of 24.7 J/(K·mol of atoms). The lowest gap in the spectrum runs from 44 to 58 cm⁻¹.", "Along (ζ, 0, 0), ζ = 0: 6i (×3), 0 (×3), 28 (×3), 29 (×3), 41 (×3), 64 (×3), 73 (×3), 87 (×2), 111, 147 (×3); ζ = 1/2*: 4i, 12 (×2), 14 (×2), 16, 27 (×2), 28, 30 (×2), 35, 42, 42 (×2), 61 (×2), 64, 72, 73 (×2), 87, 94, 110, 147 (×2), 148; ζ = 1: 1i, 17 (×2), 19 (×2), 25, 27, 28 (×2), 30 (×2), 39, 42, 43 (×2), 58 (×2), 65, 72 (×2), 72, 87, 102, 111, 146 (×2), 146.", "Along (ζ, ζ, 0), ζ = 0: as above; ζ = 1/2*: 10, 13, 13, 14, 18, 22, 26, 27, 30, 30, 31, 35, 41, 42, 44, 61, 61, 62, 70, 74, 74, 92, 92, 110, 141, 147, 155; ζ = 1: 1i, 17 (×2), 19 (×2), 25, 27, 28 (×2), 30 (×2), 39, 42, 43 (×2), 58 (×2), 65, 72 (×2), 72, 87, 102, 111, 146 (×2), 146.", "Along (ζ, ζ, ζ), ζ = 0: as above; ζ = 1/4*: 8 (×2), 8, 9 (×2), 18, 27 (×2), 28, 30 (×2), 33, 40, 42 (×2), 62 (×2), 63, 72 (×2), 75, 89 (×2), 110, 144 (×2), 155; ζ = 1/2: 11 (×2), 13, 14 (×2), 26, 29 (×2), 29 (×2), 29, 36, 39, 44 (×2), 61 (×2), 62, 71 (×2), 76, 92 (×2), 110, 141 (×2), 161."], "on_the_method": {"caveats": ["Stability: not settled.", "The following don't count as values, since they need every mode to be real, which is in doubt. With every imaginary mode, which is 0.2% of all, taken as a real one of the same size, the sums over the zone give a mean frequency of 57 cm⁻¹, a zero-point energy of 10.6 meV per atom, and at 298 K an entropy of 64.7 and a heat capacity of 24.7 J/(K·mol of atoms)."]}}, "run_times": {"this_calculation": ["The learned potential PET-OMat, relaxation, and finite-displacement phonons in a supercell (72 atoms, 54 displacements): 17 s on 4 vCPUs (Intel Xeon).", "phonopy, phonon spectrum and thermal properties from given force constants (9 atoms): 2 s on 4 vCPUs (Intel Xeon).", "phonopy, phonon dispersion from given force constants (9 atoms): 2 s on 4 vCPUs (Intel Xeon).", "Together these used 84 vCPU-seconds."]}}